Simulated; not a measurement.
{"material": "amorphous SiO₂/largely crystalline HfO₂ with an oxide layer of 75% Mg and 25% V", "family": "dipole layers between amorphous silica and largely crystalline hafnia", "design": {"dopant": "V", "codopant": "Mg", "share": 75}, "added_cations_1e14_per_cm2": {"Mg": 5.44, "V": 1.81}, "method": "Learned potentials made this structure. NEP89 quenched the two films, and PET-MAD relaxed them, and then, with every mass set to 25 u, melted the middle of the stack at 5000 K, held it at 3200 K for 4.5 ps, cooled it to 1400 K in 9 ps and then to 100 K, and relaxed it. r²SCAN at 500 eV (PAW, Γ point, dipole correction) then relaxed it for up to 12 steps, towards 0.12 eV/Å. Atoms tagged 0 stayed where the potentials put them, and those tagged 2 moved as one body. The undoped stacks' and crystalline oxides' values were calculated beforehand in the DFT code, with the same PAW files. A threshold shift is the vacuum step of a blank, which is the same stack with a layer of HfO₂, less this stack's.", "check_against_measurements": "This method missed its check: for six elements, differences between mean shifts were 0.32 V off, where 0.25 was allowed and predicting no change gives 0.44. That supports a large change's direction, and not its size. The other quantities are unchecked. No measured shift was compared for V.", "limits": "There is no silicon channel, gate metal or fixed charge, and the layer was put at the interface by hand. The potentials have no explicit long-range electrostatics. PET-MAD's energies favour large dipoles more than r²SCAN's do, so it probably exaggerates differences between layers. The slab's free faces can set its gap. The melt's height is fixed by an assumed volume for each oxide, which the added thickness mostly repeats.", "note": "This is one small glass. Its step scatters from glass to glass by 0.6 to 1.2 V, depending on the layer, so only the mean of many is a prediction. A state's shares are as the DFT code divides it among the atoms, and another division would give other shares.", "zero_of_the_shifts": "The blank only adds HfO₂ to HfO₂, which should shift nothing, yet its vacuum step lies 0.26 ± 0.05 V from that of the stack with no layer, for an unknown cause. So the zero of these shifts is unsure by about that much, and those from the blank were mostly more negative than the measured ones.", "threshold_shift_of_all_cells_V": {"mean": -0.298, "standard_error": 0.081, "cells": 127, "mean_from_the_stack_with_no_layer": -0.029}, "r2SCAN": {"vacuum_step_hafnia_less_silica_eV": -0.504, "slab_gap_eV": 2.252, "highest_filled_state_shares": {"O": 0.96, "Si": 0.0, "Hf": 0.04, "Mg": 0.0, "V": 0.0}, "lowest_empty_state_shares": {"O": 0.23, "Si": 0.0, "Hf": 0.02, "Mg": 0.02, "V": 0.73}, "threshold_shift_V": -0.512, "largest_force_left_eV_per_angstrom": 0.106, "dopants": {"Mg": {"effective_coordination_number": 4.1, "oxygen_bond_angstrom": 2.028, "share_of_its_oxygens_on_Si": 0.53, "share_of_its_oxygens_on_Hf": 0.47}, "V": {"effective_coordination_number": 3.64, "oxygen_bond_angstrom": 1.734, "share_of_its_oxygens_on_Si": 0.0, "share_of_its_oxygens_on_Hf": 0.62}}, "Si_O_Si_bridges": 42, "oxygens_on_one_Si": 12, "O_O_bonds": 0}, "structure_from_the_learned_potentials": {"cell_angstrom": [10.5, 10.5, 29.0], "elements": "O Si O O O Si Si Si Si O O Si O O O O Si O O O O O O Si O Si O O O O O Si O O O O Si O O Si O O Si O Si Si O O O Si Si Si Si O Si Si O Si O O O Si Si O O O O O O O O O O Hf O O O Hf Hf Hf O O O Hf O O O O Hf Hf Hf Hf O Hf Hf O O O O O Hf Hf O O O Hf Hf Hf O O O O O O O Hf O O O O O O O Hf O O Hf Hf Hf O O Hf O O O O Hf O O O O O O Hf O O Mg O O O V Mg O O O Mg Mg O V Mg Mg O O", "tags": "1001110111111100000110001101011101111010101110000101000111010000011100012222111221212111111121221122212122212222111211122112121221112211221122121111111111111111111", "positions_angstrom": [[2.63, 1.172, 12.541], [4.524, 10.298, 6.082], [1.972, 4.996, 6.628], [3.266, 0.062, 10.058], [4.349, 4.848, 10.879], [2.269, 0.158, 13.785], [3.104, 3.962, 7.198], [1.602, 5.456, 12.645], [7.28, 9.405, 15.724], [1.176, 8.358, 10.471], [7.144, 6.041, 10.307], [1.007, 8.473, 12.096], [1.859, 1.395, 19.546], [7.294, 3.617, 11.068], [4.598, 0.019, 7.72], [3.506, 0.895, 5.419], [0.924, 6.164, 7.093], [7.426, 4.479, 6.475], [9.435, 8.549, 8.792], [0.941, 6.964, 12.691], [10.217, 9.481, 12.186], [1.912, 10.171, 7.024], [0.801, 6.593, 8.662], [9.848, 1.529, 6.426], [3.191, 5.672, 13.029], [8.114, 6.902, 11.298], [3.828, 8.836, 5.858], [9.106, 1.373, 12.428], [4.62, 3.964, 6.531], [0.76, 4.579, 13.746], [4.966, 7.294, 11.969], [0.005, 7.615, 9.603], [3.237, 8.404, 8.376], [6.281, 2.223, 13.128], [5.761, 2.299, 16.403], [1.73, 4.844, 11.101], [2.412, 1.168, 10.917], [7.57, 10.186, 7.675], [7.973, 3.938, 13.792], [2.565, 8.672, 6.902], [3.566, 10.445, 14.73], [9.697, 3.078, 6.833], [6.824, 3.642, 12.646], [5.544, 9.727, 12.41], [5.81, 8.582, 11.325], [2.15, 1.126, 6.302], [9.974, 0.565, 7.739], [9.91, 5.659, 6.709], [6.497, 2.114, 7.062], [3.001, 4.217, 10.231], [7.138, 0.727, 6.492], [9.882, 0.414, 11.389], [8.919, 4.444, 7.181], [8.658, 4.427, 8.8], [4.135, 9.626, 9.005], [7.298, 4.544, 9.718], [5.331, 8.947, 9.831], [4.584, 5.708, 12.212], [6.092, 4.233, 8.677], [0.796, 0.962, 10.758], [2.488, 2.455, 7.198], [8.942, 10.105, 8.558], [6.124, 3.7, 7.134], [1.508, 7.546, 6.419], [8.492, 1.073, 5.647], [7.414, 8.372, 11.247], [8.873, 0.183, 10.096], [9.589, 6.828, 10.667], [3.309, 4.565, 8.663], [6.03, 0.002, 5.546], [0.724, 1.404, 5.569], [2.872, 2.614, 10.361], [3.691, 2.745, 21.763], [5.441, 3.862, 22.044], [0.194, 5.272, 21.563], [5.434, 5.232, 23.513], [2.043, 6.596, 19.343], [7.175, 5.576, 19.47], [9.059, 8.144, 18.222], [7.194, 1.278, 23.154], [7.192, 0.022, 21.572], [6.519, 1.834, 18.887], [1.94, 10.482, 23.526], [5.373, 8.232, 18.248], [7.188, 7.996, 21.755], [5.46, 4.131, 19.953], [1.968, 4.093, 19.889], [1.928, 9.323, 19.886], [1.93, 8.012, 17.857], [0.761, 5.586, 15.907], [0.22, 5.405, 19.385], [2.248, 2.84, 18.151], [3.679, 5.272, 21.563], [7.6, 6.016, 14.654], [8.945, 3.86, 22.047], [8.938, 5.235, 23.514], [9.718, 1.354, 18.273], [5.417, 6.662, 19.661], [8.946, 10.483, 23.524], [5.442, 10.483, 23.527], [5.439, 9.113, 22.054], [3.789, 5.413, 19.455], [3.688, 0.021, 21.57], [3.951, 4.026, 17.961], [0.194, 2.745, 21.765], [3.685, 6.524, 23.148], [1.942, 3.863, 22.051], [10.345, 0.747, 16.281], [0.193, 0.023, 21.566], [0.187, 7.997, 21.758], [5.445, 2.425, 23.574], [1.934, 7.676, 23.578], [7.043, 4.168, 17.937], [5.976, 9.557, 16.741], [8.668, 9.527, 16.606], [3.692, 1.276, 23.154], [5.806, 5.424, 15.679], [9.155, 9.317, 19.814], [7.228, 7.954, 15.005], [1.944, 2.425, 23.581], [5.439, 7.673, 23.576], [1.666, 7.329, 16.026], [3.979, 6.784, 17.582], [7.186, 6.526, 23.143], [5.224, 9.412, 19.829], [7.184, 5.271, 21.559], [3.534, 0.09, 19.484], [8.939, 9.113, 22.05], [0.193, 1.274, 23.154], [3.535, 9.372, 17.789], [0.463, 9.505, 17.742], [0.231, 0.128, 19.478], [7.195, 2.746, 21.76], [8.935, 7.675, 23.575], [9.034, 4.054, 19.85], [7.206, 7.355, 18.007], [1.937, 9.113, 22.051], [3.687, 7.996, 21.764], [9.187, 2.09, 15.453], [1.469, 1.771, 16.714], [1.938, 5.233, 23.525], [8.942, 2.426, 23.581], [8.961, 6.562, 19.66], [0.187, 6.527, 23.148], [5.823, 4.952, 12.947], [2.265, 9.174, 12.912], [9.742, 2.944, 13.731], [0.867, 0.37, 14.518], [7.185, 0.147, 14.703], [0.05, 6.848, 17.826], [5.681, 2.951, 18.008], [4.475, 0.447, 16.439], [2.882, 5.027, 15.636], [4.001, 1.534, 18.134], [0.814, 4.4, 17.584], [7.209, 2.139, 15.037], [7.062, 0.478, 12.795], [8.164, 6.421, 12.803], [4.211, 6.053, 15.88], [8.361, 2.647, 18.705], [4.245, 8.86, 13.668], [4.255, 7.384, 14.902], [9.3, 5.794, 15.565]]}, "structure_after_r2SCAN": {"cell_angstrom": [10.5, 10.5, 29.0], "elements": "O Si O O O Si Si Si Si O O Si O O O O Si O O O O O O Si O Si O O O O O Si O O O O Si O O Si O O Si O Si Si O O O Si Si Si Si O Si Si O Si O O O Si Si O O O O O O O O O O Hf O O O Hf Hf Hf O O O Hf O O O O Hf Hf Hf Hf O Hf Hf O O O O O Hf Hf O O O Hf Hf Hf O O O O O O O Hf O O O O O O O Hf O O Hf Hf Hf O O Hf O O O O Hf O O O O O O Hf O O Mg O O O V Mg O O O Mg Mg O V Mg Mg O O", "tags": "1001110111111100000110001101011101111010101110000101000111010000011100012222111221212111111121221122212122212222111211122112121221112211221122121111111111111111111", "positions_angstrom": [[2.757, 1.202, 12.48], [4.524, 10.298, 6.082], [1.972, 4.996, 6.628], [3.32, 0.063, 10.054], [4.414, 4.87, 10.834], [2.48, 0.123, 13.675], [3.104, 3.962, 7.198], [1.69, 5.533, 12.542], [7.657, 9.44, 15.497], [1.207, 8.392, 10.41], [7.158, 6.078, 10.233], [1.086, 8.521, 12.034], [2.3, 1.426, 19.287], [7.35, 3.654, 11.036], [4.598, 0.019, 7.72], [3.506, 0.895, 5.419], [0.924, 6.164, 7.093], [7.426, 4.479, 6.475], [9.435, 8.549, 8.792], [0.979, 7.012, 12.624], [10.311, 9.539, 12.147], [1.912, 10.171, 7.024], [0.801, 6.593, 8.662], [9.848, 1.529, 6.426], [3.258, 5.805, 12.91], [8.163, 6.893, 11.231], [3.828, 8.836, 5.858], [9.25, 1.478, 12.343], [4.62, 3.964, 6.531], [0.928, 4.614, 13.65], [5.086, 7.313, 11.872], [0.024, 7.631, 9.586], [3.237, 8.404, 8.376], [6.392, 2.228, 13.046], [6.11, 2.326, 16.166], [1.781, 4.879, 11.028], [2.488, 1.195, 10.878], [7.57, 10.186, 7.675], [8.095, 3.941, 13.72], [2.565, 8.672, 6.902], [3.794, 10.389, 14.578], [9.697, 3.078, 6.833], [6.896, 3.67, 12.613], [5.657, 9.758, 12.292], [5.914, 8.599, 11.223], [2.15, 1.126, 6.302], [9.974, 0.565, 7.739], [9.91, 5.659, 6.709], [6.497, 2.114, 7.062], [3.064, 4.23, 10.219], [7.138, 0.727, 6.492], [9.983, 0.465, 11.34], [8.919, 4.444, 7.181], [8.658, 4.427, 8.8], [4.135, 9.626, 9.005], [7.302, 4.566, 9.696], [5.388, 8.95, 9.745], [4.678, 5.743, 12.15], [6.092, 4.233, 8.677], [0.886, 0.983, 10.681], [2.488, 2.455, 7.198], [8.942, 10.105, 8.558], [6.124, 3.7, 7.134], [1.508, 7.546, 6.419], [8.492, 1.073, 5.647], [7.514, 8.382, 11.167], [8.912, 0.202, 10.092], [9.642, 6.798, 10.628], [3.309, 4.565, 8.663], [6.03, 0.002, 5.546], [0.724, 1.404, 5.569], [2.963, 2.631, 10.333], [4.172, 2.789, 21.484], [5.923, 3.906, 21.766], [0.676, 5.316, 21.284], [5.916, 5.277, 23.235], [2.47, 6.632, 19.085], [7.621, 5.617, 19.194], [9.501, 8.172, 17.966], [7.675, 1.323, 22.875], [7.673, 0.066, 21.293], [6.927, 1.861, 18.618], [2.422, 10.527, 23.247], [5.803, 8.256, 17.997], [7.67, 8.04, 21.476], [5.916, 4.161, 19.656], [2.436, 4.129, 19.617], [2.394, 9.352, 19.61], [2.368, 8.048, 17.602], [1.087, 5.638, 15.745], [0.653, 5.431, 19.135], [2.659, 2.86, 17.886], [4.161, 5.317, 21.284], [7.868, 6.021, 14.619], [9.426, 3.905, 21.769], [9.419, 5.279, 23.236], [10.103, 1.365, 18.099], [5.861, 6.692, 19.395], [9.428, 10.527, 23.245], [5.923, 10.528, 23.249], [5.92, 9.158, 21.776], [4.22, 5.449, 19.194], [4.17, 0.065, 21.292], [4.372, 4.076, 17.684], [0.675, 2.79, 21.486], [4.166, 6.568, 22.869], [2.423, 3.907, 21.772], [10.641, 0.785, 16.112], [0.674, 0.067, 21.288], [0.669, 8.041, 21.479], [5.926, 2.47, 23.295], [2.415, 7.72, 23.299], [7.506, 4.174, 17.674], [6.361, 9.607, 16.505], [9.046, 9.579, 16.375], [4.174, 1.32, 22.875], [6.123, 5.374, 15.622], [9.624, 9.324, 19.562], [7.58, 7.973, 14.832], [2.426, 2.469, 23.302], [5.921, 7.717, 23.297], [2.097, 7.342, 15.769], [4.362, 6.825, 17.365], [7.668, 6.57, 22.865], [5.681, 9.452, 19.547], [7.666, 5.316, 21.28], [3.986, 0.128, 19.22], [9.421, 9.158, 21.772], [0.675, 1.318, 22.876], [3.967, 9.413, 17.525], [0.864, 9.519, 17.488], [0.693, 0.144, 19.228], [7.677, 2.791, 21.482], [9.416, 7.72, 23.296], [9.488, 4.089, 19.589], [7.642, 7.378, 17.734], [2.419, 9.158, 21.772], [4.168, 8.04, 21.485], [9.497, 2.162, 15.317], [1.826, 1.766, 16.495], [2.42, 5.278, 23.246], [9.424, 2.47, 23.302], [9.404, 6.599, 19.387], [0.669, 6.572, 22.869], [5.866, 4.939, 12.904], [2.419, 9.171, 12.764], [9.938, 3.062, 13.606], [1.071, 0.286, 14.382], [7.542, 0.16, 14.461], [0.491, 6.867, 17.558], [6.102, 3.003, 17.756], [4.834, 0.468, 16.204], [3.185, 4.97, 15.457], [4.412, 1.582, 17.884], [1.176, 4.397, 17.368], [7.545, 2.134, 14.852], [7.178, 0.522, 12.602], [8.225, 6.35, 12.705], [4.518, 5.99, 15.723], [8.768, 2.68, 18.478], [4.42, 8.8, 13.543], [4.644, 7.28, 14.688], [9.6, 5.82, 15.445]]}, "run_times": ["melt and quench of 2 cells with the learned potential PET-MAD, 64 runs (163 atoms): 3,228 to 6,364 s each on 4 vCPUs (AMD EPYC, Intel Xeon).", "r²SCAN relaxation, 128 runs (163 atoms): 107 to 753 s each on 16 vCPUs (AMD EPYC, Intel Xeon).", "HSE06 single point, 4 runs (163 atoms): 547 to 902 s each on 16 vCPUs (AMD EPYC, Intel Xeon)."]}